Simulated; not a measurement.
{"material": "GaN with O on 12.5% of the anion sites and compensating vacancies on 4.17% of the cation sites, stress-free", "series": ["Wurtzites with 6 O on anion sites and 2 cation vacancies, in a cell of 48 formula units, stress-free: the host changes", "GaN with 3n O on anion sites and n cation vacancies, in a cell of 48 formula units, stress-free: the number n changes"], "method": "Plane-wave PAW DFT in our DFT code, with static nuclei, in a neutral periodic cell of 48 formula units, Ga46N42O6. Structures were searched with the learned potential PET-MAD, which also proposed the steps, and relaxed on r²SCAN+rVV10's forces at the k-point (¼, ¼, ¼). Values in r²SCAN, PBEsol and LDA are each relaxed again in that functional, on its own lattice, and HSE06's are single points on the r²SCAN+rVV10 structures. Energies, gaps and charges are taken on four k-points that include Γ, after a search for lower electronic states, which also tries spin in the main method, and in the others if the gap is narrow. A gap is between the last filled and the first empty level there, a defect's included. The smooth cutoff is centred at 570 eV, or 510 eV in HSE06. The cell's size and c/a are free, and it keeps its hexagonal shape. Coordinations are Hoppe's effective ones, with their weighted bond lengths. The dopants' and vacancies' sites aren't searched again in the reversed state, so it can differ in energy.", "known_errors": ["The checks against measurements give mean differences, for r²SCAN+rVV10 unless another method is named. Our marks were set beforehand. A value's is in brackets, and changes between compositions or stresses have to be within 50% of their size, with 80% going the right way.", "The polarisation, against the remanent one of AlScN, AlBN, AlYN, AlGdN, GaScN and ZnMgO films: 7% off on 15 values (mark 10%); the changes are 37% off; 6 of 6 go the right way. This met our marks.", "The steepest slope of a uniform reversal's energy against its polarisation, in stress-free cells, against alloy films' coercive fields: 4.0 times as large on 9 values (mark 50%). This missed our marks. In clamped AlScN it's 6 times. Films switch by nuclei and moving walls.", "That slope's relative changes, against those of coercive fields: the changes are 39% off; 12 of 14 go the right way. This met our marks.", "Barriers have no measured values. Other dopants weren't checked, nor the effects of vacancies.", "VASP's r²SCAN+rVV10 differs by 1% on 6 barriers (of 228 meV per formula unit on average).", "In undoped crystals, on 24 barriers (of 409 meV per formula unit on average), the differences from the RPA are 3% for r²SCAN+rVV10, 4% for r²SCAN, 8% for PBEsol, 4% for LDA and 2% for HSE06.", "The free path is searched twice, the second time harder, and the lower sound one is kept. ", "Our DFT code warns that the Berry phases' mesh is coarse, but 2×2×4 k-points changed 7 polarisations by 0.2% at most.", "Another quasi-random arrangement of the dopants changed 12 uniform barriers by 4% on average, and 19 meV per formula unit at most."], "starting_state": {"r²SCAN+rVV10": {"a_A": 3.175, "c_A": 5.165, "c_over_a": 1.627, "mean_u": 0.3774, "least_and_most_buckling_of_a_column_A": [0.52, 0.68], "volume_per_cation_site_A3": 22.55, "by_element": {"Ga": {"coordination": 4.0, "bond_A": 1.934, "bader_charge_e": 1.69}, "N": {"coordination": 4.0, "bond_A": 1.94, "bader_charge_e": -1.67}, "O": {"coordination": 2.8, "bond_A": 1.878, "bader_charge_e": -1.32}}}, "gap_eV": {"r²SCAN+rVV10": 1.73, "HSE06": 2.67}}, "uniform_reversal": {"by the layered hexagonal structure": {"motion": "Each buckled layer flattens, and buckles the other way.", "no_band_to_a_reversed_state": "In r²SCAN+rVV10 the reversed state had 1 of its 24 columns turn back. It ended with a mean buckling of 0.59 Å the reversed way, 0 columns flat, and its atoms 0.05 Å rms sideways from their sites."}}, "run_times": ["one route's r²SCAN+rVV10 relaxations and elastic bands in our DFT code, with starts and steps from PET-MAD (94 atoms): 161 s on 8 vCPUs (AMD EPYC).", "r²SCAN+rVV10 single points in our DFT code, with a search for lower electronic states and Bader charges (94 atoms): 745 s on 8 vCPUs (Intel Xeon).", "the phases, bands and saddle relaxed again in r²SCAN, in our DFT code, with steps from PET-MAD (94 atoms): 433 s on 8 vCPUs (Intel Xeon).", "r²SCAN single points in our DFT code, with a search for lower electronic states (94 atoms): 129 s on 8 vCPUs (Intel Xeon).", "the phases, bands and saddle relaxed again in PBEsol, in our DFT code, with steps from PET-MAD (94 atoms): 273 s on 8 vCPUs (Intel Xeon).", "PBEsol single points in our DFT code, with a search for lower electronic states (94 atoms): 71 s on 8 vCPUs (AMD EPYC).", "the phases, bands and saddle relaxed again in LDA, in our DFT code, with steps from PET-MAD (94 atoms): 121 s on 8 vCPUs (Intel Xeon).", "LDA single points in our DFT code, with a search for lower electronic states (94 atoms): 74 s on 8 vCPUs (Intel Xeon).", "HSE06 single points in our DFT code, with a search for lower electronic states (94 atoms): 882 s on 16 vCPUs (AMD EPYC)."]}